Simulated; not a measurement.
{"formula": "C10H13NO3", "space_group": "P-1", "property": "Bader charges", "method": {"name": "r²SCAN+rVV10, with Bader's analysis of the density", "program": "our DFT code", "known_error": "In our tests on over 100 crystals, our DFT code's and VASP's mean charges of an element differed by 0.01 e in the median, and by about 0.3 e at most, in perchlorates, where our DFT code's match a calculation with all the electrons."}, "notes": ["Sites are numbered by element in the order of the structure's list, and are given only where an element's atoms differ by 0.05 e or more.", "A Bader charge is not an oxidation state: in a salt it's usually smaller, and in an alloy it also counts how the atoms share the space.", "Our own script averages the atoms' charges, and gives any maximum of the density on a bond between two like atoms of a non-metal or metalloid to those atoms.", "The remaining notes are on the crystal's structure and ground state.", "In a crystal of molecules, the gap in r²SCAN+rVV10 was typically 35 to 45% narrower than by G₀W₀ in our tests."], "values": {"mean_charges_e": {"C": 0.39, "H": 0.08, "O": -1.19, "N": -1.34}, "charges_of_unlike_sites_e": {"C1": 0.4, "C2": 0.98, "C3": 0.02, "C4": -0.01, "C5": 0.45, "C6": 0.0, "C7": 0.0, "C8": 1.63, "C9": -0.01, "C10": 0.41, "H1": 0.08, "H2": 0.04, "H3": 0.02, "H4": 0.06, "H5": 0.02, "H6": 0.02, "H7": 0.53, "H8": 0.03, "H9": 0.03, "H10": 0.02, "H11": 0.06, "H12": 0.06, "H13": 0.07, "O1": -1.19, "O2": -1.14, "O3": -1.24}, "mean_basin_volumes_Å3": {"C": 8.6, "H": 6.3, "O": 16.3, "N": 13.0}}, "structure": {"cell": {"a": 7.079, "b": 7.04, "c": 9.44, "alpha": 85.18, "beta": 88.06, "gamma": 80.2}, "sites": [["C", "2i", 0.0456, 0.1332, 0.1925], ["C", "2i", 0.0644, 0.0477, 0.3355], ["C", "2i", 0.0588, 0.719, 0.0195], ["C", "2i", 0.1174, 0.767, 0.8791], ["C", "2i", 0.1381, 0.2083, 0.9714], ["C", "2i", 0.1829, 0.6111, 0.1338], ["C", "2i", 0.2604, 0.4069, 0.4916], ["C", "2i", 0.2798, 0.2075, 0.8561], ["C", "2i", 0.3163, 0.7218, 0.8196], ["C", "2i", 0.3461, 0.2687, 0.6116], ["H", "2i", 0.0689, 0.9364, 0.5993], ["H", "2i", 0.1114, 0.5035, 0.1936], ["H", "2i", 0.1239, 0.3732, 0.46], ["H", "2i", 0.2198, 0.7075, 0.2096], ["H", "2i", 0.238, 0.5568, 0.5192], ["H", "2i", 0.3167, 0.5381, 0.0884], ["H", "2i", 0.3302, 0.0421, 0.1192], ["H", "2i", 0.3602, 0.5664, 0.8112], ["H", "2i", 0.3582, 0.3942, 0.3996], ["H", "2i", 0.3305, 0.7942, 0.7139], ["H", "2i", 0.3765, 0.1199, 0.5816], ["H", "2i", 0.418, 0.7669, 0.889], ["H", "2i", 0.4788, 0.304, 0.649], ["O", "2i", 0.2168, 0.9619, 0.3854], ["O", "2i", 0.2068, 0.275, 0.7295], ["O", "2i", 0.4506, 0.1499, 0.8752], ["N", "2i", 0.1981, 0.1222, 0.1]], "relaxed_in": "r²SCAN+rVV10", "starting_structure": "a measured one from the Crystallography Open Database"}, "ground_state": {"method": "r²SCAN+rVV10", "program": "our DFT code", "energy_above_hull_meV_per_atom": 163, "magnetic_order": "none"}, "notes_on_the_results": {"notes": ["The remaining notes are on the crystal's structure and ground state.", "Its volume ends 11% smaller and its cell's c ends 6% shorter than in the measured structure from which it began. The calculation leaves out thermal and zero-point expansion."]}, "run_times": {"this_property": ["Our DFT code, r²SCAN+rVV10 single point with Bader charges (54 atoms, 90 k-points): 26 s on 16 vCPUs (AMD EPYC)."]}}